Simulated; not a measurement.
{"formula": "Ga3Sn", "space_group": "Cmcm", "property": "Bader charges", "method": {"name": "r²SCAN, with Bader's analysis of the density", "program": "our DFT code", "known_error": "In our tests on over 100 crystals, our DFT code's and VASP's mean charges of an element differed by 0.01 e in the median, and by about 0.3 e at most, in perchlorates, where our DFT code's match a calculation with all the electrons."}, "notes": ["A Bader charge is not an oxidation state: in a salt it's usually smaller, and in an alloy it also counts how the atoms share the space.", "Our own script averages the atoms' charges, and gives any maximum of the density on a bond between two like atoms of a non-metal or metalloid to those atoms.", "Electrons between the atoms, as in an electride, count as an atom's unless the density has a maximum there.", "The values leave out spin–orbit coupling.", "The remaining notes are on the crystal's structure and ground state.", "r²SCAN puts grey tin, the reference for Sn, about 0.1 eV per atom too far below white tin, the metal (against the real difference in Mehl et al., arXiv:2010.07168). So a metal's formation energy can be about 0.1 eV too high for each Sn atom, as our fit to measured intermetallics also finds, with a wide scatter. That changes its energy above the hull only where elemental Sn is a competing phase."], "structure": {"cell": {"a": 5.224, "b": 10.77, "c": 5.834}, "sites": [["Ga", "4c", 0, 0.1595, 0.25], ["Ga", "8f", 0, 0.3765, 0.5158], ["Sn", "4c", 0, 0.8848, 0.25]], "relaxed_in": "r²SCAN", "starting_structure": "a calculated one from the Alexandria database"}, "values": {"mean_charges_e": {"Ga": -0.04, "Sn": 0.11}, "mean_basin_volumes_Å3": {"Ga": 19.2, "Sn": 24.6}}, "ground_state": {"method": "r²SCAN", "program": "our DFT code", "energy_above_hull_meV_per_atom": 153, "magnetic_order": "none"}, "run_times": {"this_property": ["Our DFT code, r²SCAN single point with Bader charges (8 atoms, 560 k-points): 28 s on 4 vCPUs (AMD EPYC)."]}}